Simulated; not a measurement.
{"formula": "SrAu2Sn2", "space_group": "I4/mmm", "property": "plasma frequency and Fermi velocity", "method": {"name": "r²SCAN", "program": "The DFT code and BoltzTraP2 26.3.1", "known_error": "In our tests on 28 metals, its plasma frequencies missed the measured ones by 13% in the median and were mostly too high, most of all in the magnets Fe and FeSn, at 1.7 and 2.6 times the measured."}, "notes": ["BoltzTraP2 interpolated the bands from 153 irreducible k-points. The sums over the Fermi surface are at 300 K, without spin–orbit coupling. The plasma frequency is Drude's, unscreened. All electrons are taken to have one mean free path λ, which isn't calculated. Correlations that make electrons heavier are left out."], "caution": "The crystal's structure or ground state is in some doubt; see the notes after the results.", "values": {"plasma_frequency_eV": 5.69, "rms_fermi_velocity_1e5_m_per_s": 9.79, "resistivity_times_mean_free_path_1e-16_ohm_m2": 15.2, "lowest_plasma_frequency_eV": 5.49, "highest_plasma_frequency_eV": 6.08, "resistivity_times_mean_free_path_along_best_axis_1e-16_ohm_m2": 14.3, "resistivity_times_mean_free_path_along_worst_axis_1e-16_ohm_m2": 15.6}, "structure": {"cell": {"a": 4.813, "c": 11.045}, "sites": [["Sr", "2a", 0, 0, 0], ["Au", "4d", 0, 0.5, 0.25], ["Sn", "4e", 0, 0, 0.3711]], "relaxed_in": "r²SCAN", "starting_structure": "a calculated one from the Open Quantum Materials Database"}, "ground_state": {"method": "r²SCAN", "program": "dft", "energy_above_hull_meV_per_atom": 40, "magnetic_order": "none"}, "notes_on_the_results": {"notes": ["The plasma frequency is 5.49 eV in the ab plane and 6.08 along c, with a root mean square of 5.69. On their own k-mesh, these sums have 0.33 states per eV and atom at the Fermi level.", "The resistivity times λ is 15.6 × 10⁻¹⁶ Ω m² in the ab plane and 14.3 along c, with a harmonic mean of 15.2.", "The remaining notes are on the crystal's structure and ground state.", "The crystal lies 40 meV per atom above another structure of this formula, one from the Materials Project in space group P4/nmm."]}, "run_times": {"this_property": ["r²SCAN single point with band energies, 3 runs (5 atoms, 400 k-points): from 22 s (bands at 66 k-points) to 43 s (bands at 320 k-points) on 4 vCPUs (Intel Xeon), summing to 87 s.", "BoltzTraP2, band interpolation and Boltzmann transport, 2 runs (5 atoms, 3 bands): 8 s (153 irreducible k-points) and 9 s (66 irreducible k-points) on 4 vCPUs (Intel Xeon).", "Together these used 6.9 vCPU-minutes."]}}